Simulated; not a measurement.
{"step": "(EtCp)* + O* → cyclo[C(CH2CH2)CHCHCHCH]* + OH*", "abbreviations": {"EtCp": "ethylcyclopentadienyl, C7H9"}, "face": "Ir(100)", "about": "Part of a network of reactions for the thermal atomic layer deposition of Ir on itself. The slab was cut from the crystal at rev-vdW-DF2's lattice (a = 3.859 Å), and is 7.7 Å thick, with its lowest 60% of atoms held. In rev-vdW-DF2 its surface energy is 22% above that of the lowest face that was tried, (111). In rev-vdW-DF2's tests of this slab with Cl, CO and an adatom, a finer k-mesh than the energies' moved an energy of adsorption by up to 0.009 eV (0.5%), a wider cell (where the site was the same) by 0.02 eV (0.9%), and more held layers by 0.06 eV (3.3%), where the percentages are of those energies' mean size. This face is as it was cut. A real clean Ir(100) takes on a denser, nearly hexagonal top layer, which many adsorbates undo, and which wasn't calculated.", "method": "Plane-wave PAW DFT in our DFT code. rev-vdW-DF2 made the structures and vibrations, from starts that learned potentials proposed, and r²SCAN+rVV10, optB88-vdW and RPBE are single points on those structures. optB88-vdW is close kin to rev-vdW-DF2, so their agreement shows little, and RPBE has no dispersion, so it binds large fragments too weakly. A star marks what is adsorbed. Each fragment is alone in its cell on a clean face, where a film that grows is crowded and rough. Energies are electronic, with no zero-point energy unless they say so. The slab is Ir80, with its lowest 48 atoms held, in a cell of 1.19 nm² by 25 Å, with a dipole correction. Its k-mesh is 2×2 shifted for structures and 3×3 shifted for energies, which are extrapolated from a Gaussian smearing of 0.2 eV. Each energy had a search for lower electronic states. rev-vdW-DF2's also tested for a magnet, and the other methods have spin only where it found one. Wavenumbers are with the slab held still, so by the reduced mass the stretch of a bond to one of its atoms is too low, by up to about half where that atom is much the lighter. Reactants and products are each at their lowest found, and apart, from runs that aren't among those timed here. Atoms count as bonded within 1.22 times the sum of their covalent radii plus 0.1 Å, and hollows of different stacking aren't told apart.", "search": "The learned potential PET-MAD began 18 scans and 40 guesses with the bonds half made, and refined the lowest, which it also tried at 24 other places. Another learned potential climbed from 32 copies of the lowest tops. DFT tried 1 of the lowest paths, and a lower one may exist. Moves between sites and conformers are taken to be faster than the step. One calculator jumped between all these structures, which is the likely cause of any warning on its trajectory's energy.", "known_errors": ["Against 15 barriers of small molecules on Ru, Rh, Ir and NiAl, derived from measurements (three are those of functionals that match molecular beams, one of them RPBE), the mean absolute error was 0.41 eV (46% of the mean size) in rev-vdW-DF2, 0.50 (55%) in r²SCAN+rVV10, 0.35 (39%) in optB88-vdW and 0.16 (18%) in RPBE. On average rev-vdW-DF2 put the 7 from the gas 0.56 eV (77%) too low, the 5 splittings on the surface 0.29 eV (31%) too low and the 3 recombinations 0.28 eV (22%) too high. In rev-vdW-DF2, 29 differences between them of over 0.2 eV (0.87 on average) were 58% off, and 86% had the right sign. So rev-vdW-DF2 missed our pass mark (0.2 eV and 25%, with differences under 50% off and 85% right in sign). RPBE met it. Trends between faces are barely tested. No measured case had a halogen, a precursor or a large ligand, or was on Mo or a silicide.", "A random 162 steps were searched again on PET-MAD alone, about three times as hard and from another seed. In rev-vdW-DF2 its top was over 0.1 eV lower (about 14% of a typical barrier) in 24, and that much higher in 11. Only 10 of the lower ones were converged saddles that lead to the products, and those were at most 0.5 eV lower.", "As a test of the program alone, VASP made r²SCAN+rVV10 single points on the same structures for 1099 steps of smaller fragments without spin. Its barriers differed from our DFT code's by a mean 0.004 eV (0.6% of their mean size), and by at most 0.03."], "outcome": "The top is a saddle that was converged on DFT's forces, with a negative curvature along its mode. DFT relaxations from its two sides gave the structures before and after it. Those could stop at 0.05 eV/Å, so either may be a shelf and no true minimum.", "top_above_the_reactants_eV": {"rev-vdW-DF2": 0.9, "r²SCAN+rVV10": 0.86, "optB88-vdW": 1.01, "RPBE": 1.31, "range": "0.45 eV, 44% of their mean size (0.15 eV without RPBE)"}, "reaction_energy_eV": {"rev-vdW-DF2": -0.51, "r²SCAN+rVV10": -0.65, "optB88-vdW": -0.43, "RPBE": -0.17, "range": "0.48 eV, 109% of their mean size (0.22 eV without RPBE)", "signs": "agree"}, "rates": {"about": "By transition-state theory, at kT/h over the highest in free energy of the top and the two sides, with no tunnelling, diffusion or count of equivalent paths. Where two fragments meet, a constant is per site, and is to be multiplied by both coverages. The adsorbate's atoms vibrate harmonically on a rigid slab, with imaginary modes and those under 50 cm⁻¹ raised to that, which understates the entropy of what is loosely bound.", "°C": [200, 300, 400], "forward": {"rev-vdW-DF2_zero_point_change_to_the_top_eV": -0.16, "rev-vdW-DF2_prefactor_over_the_top_at_300_°C_per_s": "3.7e+11", "log10_rate_constant_per_s": {"rev-vdW-DF2": [3.7, 5.1, 6.1], "r²SCAN+rVV10": [4.1, 5.4, 6.3], "optB88-vdW": [2.5, 4.1, 5.2], "RPBE": [-0.7, 1.5, 3.0], "range": [4.8, 3.9, 3.3], "range_without_RPBE": [1.6, 1.3, 1.1]}}, "backward": {"rev-vdW-DF2_zero_point_change_to_the_top_eV": -0.15, "rev-vdW-DF2_prefactor_over_the_top_at_300_°C_per_s": "6.2e+12", "log10_rate_constant_per_s": {"rev-vdW-DF2": [-0.6, 1.8, 3.5], "r²SCAN+rVV10": [-1.7, 0.9, 2.7], "optB88-vdW": [-1.0, 1.4, 3.2], "RPBE": [-1.4, 1.1, 2.9], "range": [1.1, 0.9, 0.8], "range_without_RPBE": [1.1, 0.9, 0.8]}}}, "in_rev-vdW-DF2": {"apart": {"(EtCp)*": "C to 1 Ir (×5)", "O*": "O to 2 Ir", "cyclo[C(CH2CH2)CHCHCHCH]*": "C to 1 Ir (×6)", "OH*": "O to 2 Ir"}, "along_the_path": {"before": {"eV_against_the_top_on_the_structures_mesh": -0.93, "parting_C1–H3_Å": 1.12, "forming_H3–O17_Å": 3.22, "bonded": "C to 1 Ir (×5); O to 2 Ir"}, "top": {"eV_against_the_top_on_the_structures_mesh": 0.0, "parting_C1–H3_Å": 1.37, "forming_H3–O17_Å": 1.34, "bonded": "C to 1 Ir (×6); O to 2 Ir"}, "after": {"eV_against_the_top_on_the_structures_mesh": -1.23, "parting_C1–H3_Å": 3.27, "forming_H3–O17_Å": 0.98, "bonded": "C to 2 Ir; H to 1 Ir; C to 1 Ir (×5); O to 2 Ir"}}, "at_the_top": {"bonds_to_the_slab_Å": {"C1–Ir(s)": [2.34], "C8–Ir(s)": [2.14], "C9–Ir(s)": [2.27], "C11–Ir(s)": [2.31], "C13–Ir(s)": [2.15], "C15–Ir(s)": [2.15], "O17–Ir(s)": [2.01, 2.02]}, "own_bonds_Å": {"C1–H3": 1.37, "C1–C5": 1.54, "C5–C8": 1.53, "C8–C9": 1.49, "C9–C11": 1.43, "C11–C13": 1.47, "C8–C15": 1.52, "C13–C15": 1.5}, "bader_charge_e": -0.79, "bader_charges_e": {"C1": -0.29, "C5": 0.07, "C8": -0.08, "C9": -0.1, "C11": -0.09, "C13": -0.1, "C15": -0.1, "O17": -0.87}, "work_function_eV": {"clean": 5.81, "with_it": 4.72}, "d_band_centre_of_the_bonded_atoms_when_clean_eV": -2.02, "largest_move_of_a_slab_atom_Å": 0.12, "wavenumbers_cm-1": "1519i 93 124 148 182 282 299 315 342 373 378 434 444 526 553 583 614 704 749 790 798 825 841 890 910 915 928 966 1006 1030 1044 1090 1142 1189 1201 1224 1243 1270 1303 1314 1337 1390 1423 2835 2888 2970 2979 2988 3039 3087 3111", "structure_Å": "C1 0.00 0.00 2.34; H2 0.51 0.71 3.01; H3 1.14 -0.28 1.64; H4 -1.03 0.40 2.21; C5 -0.08 -1.42 2.94; H6 -0.67 -1.38 3.88; H7 0.94 -1.73 3.22; C8 -0.68 -2.49 2.04; C9 -0.10 -3.86 2.13; H10 0.89 -4.03 2.55; C11 -1.15 -4.84 2.15; H12 -1.04 -5.85 2.55; C13 -2.45 -4.16 2.04; H14 -3.30 -4.52 2.64; C15 -2.18 -2.68 2.00; H16 -2.77 -2.05 2.67; O17 2.40 -0.70 1.47; Ir(s) -0.12 0.61 0.09; Ir(s) -0.15 -2.15 -0.01; Ir(s) -0.07 -4.88 0.11; Ir(s) -2.85 -4.84 0.04; Ir(s) -2.83 -2.13 0.02; Ir(s) 2.63 -2.16 0.10; Ir(s) 2.67 0.70 0.06"}}, "run_times": ["a search for a fragment's poses with the learned potential PET-MAD (96 atoms): 1,063 s on 16 vCPUs (Intel Xeon).", "a search for a step's saddles with the learned potential PET-MAD (97 atoms): 3,609 s on 16 vCPUs (Intel Xeon).", "rev-vdW-DF2 search for a saddle and its ends in our DFT code, with the learned potential PET-MAD choosing the steps (97 atoms): 832 s on 16 vCPUs (AMD EPYC).", "rev-vdW-DF2 relaxation of a slab in our DFT code (80 atoms): 58 s on 16 vCPUs (Intel Xeon).", "rev-vdW-DF2 single point on a slab in our DFT code, with a search for lower electronic states, 3 runs (80 to 97 atoms): 29 to 1,472 s each on 16 vCPUs (AMD EPYC, Intel Xeon).", "r²SCAN+rVV10 single point on a slab in our DFT code, with a search for lower electronic states, 2 runs (80 to 97 atoms): 193 to 858 s each on 16 vCPUs (AMD EPYC, Intel Xeon).", "optB88-vdW single point on a slab in our DFT code, with a search for lower electronic states, 2 runs (80 to 97 atoms): 49 to 115 s each on 16 vCPUs (AMD EPYC, Intel Xeon).", "RPBE single point on a slab in our DFT code, with a search for lower electronic states, 2 runs (80 to 97 atoms): 56 to 63 s each on 16 vCPUs (AMD EPYC).", "searches for saddles and their ends with a learned potential, and not DFT (97 atoms): 17 s on one shared H100.", "rev-vdW-DF2 force constants of an adsorbate by finite differences in our DFT code, 3 runs (97 atoms): 917 to 2,695 s each on 16 vCPUs (AMD EPYC, Intel Xeon)."]}